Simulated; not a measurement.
{"fragment": "H", "formula": "H", "covered_by": "H*, 12 in the cell, or 11.5 a nm²", "face": "δ-Ni₂Si(100)", "about": "Part of a network of reactions for the thermal atomic layer deposition of Ni2Si on itself. The slab was cut from the crystal at rev-vdW-DF2's lattice (a = 5.016, b = 3.715, c = 7.040 Å), and is 6.9 Å thick, with its lowest 44% of atoms held and Ni outermost. In rev-vdW-DF2 it had the lowest surface energy, by only 1 to 3%, of 57 endings of 9 low-index faces that aren't polar, each in its smallest cell, at chemical potentials midway between those of the film's equilibria with its two neighbouring solids. In rev-vdW-DF2's tests of this slab with Cl, CO and an adatom, a finer k-mesh than the energies' moved an energy of adsorption by up to 0.007 eV (0.5%), a wider cell (where the site was the same) by 0.009 eV (0.7%), and more held layers by 0.07 eV (5.0%), where the percentages are of those energies' mean size. The film is taken to be this form of the crystal, though it may grow in another, or be amorphous.", "method": "Plane-wave PAW DFT in our DFT code. rev-vdW-DF2 made the structures and vibrations, from starts that learned potentials proposed, and r²SCAN+rVV10, optB88-vdW and RPBE are single points on those structures. optB88-vdW is close kin to rev-vdW-DF2, so their agreement shows little. RPBE has no dispersion, so it binds large fragments too weakly, to the slab and to each other. A star marks what is adsorbed. Energies are electronic, with no zero-point energy unless they say so. PET-MAD ran with D3 dispersion. The slab is Ni48Si24, with its lowest 32 atoms held, in a cell of 1.05 nm² by 20 Å, with a dipole correction. Its k-mesh is 2×2 shifted for structures and 3×3 for energies, which are extrapolated from a Gaussian smearing of 0.2 eV. Each energy had a search for lower electronic states. rev-vdW-DF2's also tested for a magnet, and the other methods have spin only where it found one. In a bond or a structure the slab's atoms are marked (s) and the layer's (l), and z is from the slab's highest atom under the layer alone. Atoms count as bonded within 1.22 times the sum of their covalent radii plus 0.1 Å, and hollows of different stacking aren't told apart. Wavenumbers are with the slab held still, so by the reduced mass the stretch of a bond to one of its atoms is too low, by up to about half where that atom is much the lighter. The layer is held still too, so the stretch of a heavy atom's bond to one of its light atoms can be several times too low. The layer's copies are spectators, and whatever the equation names is added to them. Every structure has that same count, which stay whole on the slab but are arranged anew, and its energy is taken against the layer alone, as its own search arranged it, which needn't be the lowest way. What is added can squeeze the spectators into the rest of a small cell, which can cost more than on a wide face at this coverage. Only a metal atom that is added, bare or in a complex, may bond to spectators, and not if one of its ligands is their like. Any other bond to one counts as another species, and so as another step. Whether such a layer would form, or last at a process's temperature, isn't tested here.", "the_layer_alone_in_rev-vdW-DF2": {"copies_by_their_bonds": {"H to 1 Ni and 1 Si": 8, "H to 2 Ni": 4}}, "known_errors": ["Against 9 binding energies of H, O and small molecules on Ru, Rh and Ir, derived from measurements, the mean absolute error was 0.33 eV (29% of the mean size) in rev-vdW-DF2, 0.49 (43%) in r²SCAN+rVV10, 0.33 (29%) in optB88-vdW and 0.29 (25%) in RPBE. In rev-vdW-DF2, all of them were too strong. RPBE's error is mostly that of NH₃ and two alkanes, which it binds too weakly or not at all. In rev-vdW-DF2, 7 differences between them of over 0.2 eV (0.61 on average) were 25% off, and 100% had the right sign. So rev-vdW-DF2 missed our pass mark (0.2 eV and 25%, with differences under 50% off and 85% right in sign). Trends between faces are barely tested. No measured case had a halogen, a precursor or a large ligand, or was on Mo or a compound.", "That check is of clean faces. Among spectators only two values were checked, water's binding among O on Ru and CO's barrier to burning among O on Rh (with 0.44 of a layer, against the measured 0.5), and the mean absolute error was 0.18 eV (20% of the mean size) in rev-vdW-DF2, 0.33 (37%) in r²SCAN+rVV10, 0.18 (21%) in optB88-vdW and 0.27 (30%) in RPBE. These are too few for a pass.", "A lower arrangement may exist. A fragment that is no step's reactant has seldom had such a start.", "Of 161 random states and tops on covered faces, a search twice as long from another seed found one lower by over 0.1 eV for 29 (18%), by 1.12 eV at most, and only a higher one for 25. It found one for 1 of the 2 that had none.", "In 14 random cases with no spin in the narrower cells, VASP's r²SCAN+rVV10 gave the saddles' heights over their two ends within 0.008 eV of this program's on average (1.0% of their mean size), and 0.04 eV at worst."], "search": "The learned potential PET-MAD relaxed 64 starts, and then 32 changes to the lowest. Some were set aside, as it bonded to a spectator (8 starts). Another learned potential relaxed the lowest again. DFT relaxed 5 of the proposed structures.", "reaction": "0.5 H2(g) → H*", "its_energy_eV": {"covered": {"rev-vdW-DF2": 0.08, "r²SCAN+rVV10": 0.0, "optB88-vdW": 0.16, "RPBE": 0.24, "range": "0.24 eV, 200% of their mean size (0.16 eV without RPBE)", "signs": "too near zero to tell"}, "clean": {"rev-vdW-DF2": -0.27, "r²SCAN+rVV10": -0.34, "optB88-vdW": -0.22, "RPBE": -0.18}}, "rise_from_the_clean_face_eV": {"rev-vdW-DF2": 0.36, "r²SCAN+rVV10": 0.35, "optB88-vdW": 0.38, "RPBE": 0.42, "range": "0.07 eV, 19% of their mean size (0.03 eV without RPBE)", "signs": "agree"}, "in_rev-vdW-DF2": {"bonded": "H to 1 Ni and 1 Si", "bonded_on_the_clean_face": "H to 2 Ni", "bonds_to_the_slab_Å": {"H1–Ni(s)": [1.57], "H1–Si(s)": [1.71]}, "bader_charge_e": -0.42, "work_function_eV": {"the_layer_alone": 5.33, "with_it": 5.33}, "wavenumbers_cm-1": "404 1030 1561", "to_the_nearest_spectators_Å": ["H1–H(l) 2.19", "H1–H(l) 2.27", "H1–H(l) 3.56"], "structure_Å": "H1 0.00 0.00 0.73; Si(s) 0.69 0.90 -0.55; Ni(s) -0.86 -0.80 -0.32; H(l) 1.23 1.80 0.93; H(l) -1.61 -1.59 0.93; H(l) 3.39 0.96 0.23"}, "run_times": ["a search for a fragment's layers with the learned potential PET-MAD (97 atoms): 1,831 s on 16 vCPUs (AMD EPYC).", "anneals by molecular dynamics, and relaxations with a learned potential, and not DFT (84 atoms): 115 s on one shared H100.", "relaxations with a learned potential, and not DFT, 2 runs (84 to 85 atoms): 1 s each on one shared H100.", "rev-vdW-DF2 relaxation of a slab in our DFT code, 9 runs (84 to 85 atoms): 39 to 78 s each on 16 vCPUs (AMD EPYC, Intel Xeon).", "rev-vdW-DF2 single point on a slab in our DFT code, with a search for lower electronic states, 5 runs (84 to 85 atoms): 25 to 433 s each on 16 vCPUs (AMD EPYC, Intel Xeon).", "a search for a fragment's poses with the learned potential PET-MAD (73 atoms): 54 s on 16 vCPUs (AMD EPYC).", "a search for a fragment's poses among spectators with the learned potential PET-MAD (85 atoms): 203 s on 16 vCPUs (AMD EPYC).", "r²SCAN+rVV10 single point on a slab in our DFT code, with a search for lower electronic states, 2 runs (84 to 85 atoms): 90 to 150 s each on 16 vCPUs (AMD EPYC).", "optB88-vdW single point on a slab in our DFT code, with a search for lower electronic states, 2 runs (84 to 85 atoms): 35 to 48 s each on 16 vCPUs (AMD EPYC, Intel Xeon).", "RPBE single point on a slab in our DFT code, with a search for lower electronic states, 2 runs (84 to 85 atoms): 27 to 32 s each on 16 vCPUs (AMD EPYC).", "rev-vdW-DF2 force constants of an adsorbate by finite differences in our DFT code (85 atoms): 97 s on 16 vCPUs (Intel Xeon)."]}